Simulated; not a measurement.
{"formula": "NaBa4Sb3O12", "space_group": "Im-3m", "property": "relaxed structure and ground state", "method": {"name": "r²SCAN+D4", "program": "dft", "in_general": "The crystal is relaxed with density functional theory in a plane-wave PAW code, using r²SCAN+D4, with spin. That is r²SCAN, a meta-GGA functional, with the D4 correction for dispersion forces. DFT starts from a learned potential's guess (PET-MAD or PET-OMat) where that lies near the starting structure, and from the starting structure too where the guess goes far. A few collinear magnetic orders are tried wherever a moment survives, and the relaxation keeps the starting symmetry unless such an order lowers it. All this is at 0 K, for perfectly ordered crystals, without zero-point energy, spin–orbit coupling or a Hubbard U. D4 adds an attraction between pairs of atoms, whose strength goes by their elements, their numbers of neighbours and their estimated charges, and a term for triples. For many elements the pairs' strength can change abruptly with the number of neighbours, which put steps of up to 40 meV per atom in the energies of their measured crystals as we scaled the cells. Such steps turned up with Be, Na, Mg, K, Ca, Cr, Mn, Fe, Co, Ni, Rb, Sr, Tc, Ru, Pd, In, Sn, Cs, Ba, Eu, Re, Os, Tl and Pb, though seldom with some of them. Smaller ones, of up to about 7 meV per atom, also turned up with some of the other elements, most often Mo and W."}, "notes": ["The dispersion term of r²SCAN+D4 can change abruptly with an atom's number of neighbours. As we scaled measured crystals' cells, this put steps of up to 18 meV per atom in the energies of some with Na, and of up to 10 meV per atom in the energies of some with Ba. We didn't check this crystal or its elements' references for such a step. One could make its cell and energy wrong."], "values": {"volume_Å3_per_atom": 14.18, "density_g_per_cm3": 6.61, "formation_energy_eV_per_atom": -2.421, "band_gap_eV": 2.61, "magnetic_order": "none"}, "structure": {"cell": {"a": 8.278}, "sites": [["Na", "2a", 0, 0, 0], ["Ba", "8c", 0.25, 0.25, 0.25], ["Sb", "6b", 0, 0.5, 0.5], ["O", "12d", 0.25, 0, 0.5], ["O", "12e", 0.272, 0, 0]], "relaxed_in": "r²SCAN+D4", "starting_structure": "a measured one from the Crystallography Open Database", "before_relaxation": {"space_group": "Im-3m", "cell": {"a": 8.279}, "sites": [["Na", "2a", 0, 0, 0], ["Ba", "8c", 0.25, 0.25, 0.25], ["Sb", "6b", 0, 0.5, 0.5], ["O", "12d", 0.25, 0, 0.5], ["O", "12e", 0.2714, 0, 0]]}}, "measured": ["Measured at 298 K: a = 8.279 Å (Reis and Jacobson, Acta Crystallographica C, 1993; COD 2001366). The relaxed volume is the same. In the measured cell, the relaxed fractional coordinates put every atom within 0.01 Å of its measured place."], "notes_on_the_results": {"notes": ["Relaxed NaBa₄Sb₃O₁₂: space group Im-3m, 20 atoms in the primitive cell, 14.18 Å³ per atom, 6.61 g/cm³", "Neighbours: Na has 6 O at 2.25 Å [NaO₆ octahedron]. Ba has 12 O at 2.93 Å [BaO₁₂ cuboctahedron]. Sb has 6 O (2 at 1.89 and 4 at 2.07 Å) [SbO₆ octahedron]. O1 has 2 Sb at 2.07 Å (180° apart) and 4 Ba at 2.93 Å. O2 has 1 Sb at 1.89 Å, 1 Na at 2.25 Å and 4 Ba at 2.93 Å. The shortest Na–Ba distance is 3.58 Å and Ba–Sb 3.58 Å.", "Formation energy: −2.421 eV per atom, from bcc Na (space group Im-3m), bcc Ba (space group Im-3m), rhombohedral Sb (space group R-3m) and O₂ molecules.", "Magnetism: no moments survive from a start with parallel spins.", "Band gap (r²SCAN+D4): 2.61 eV. Whether it is direct is left open, since the calculated cell is nearly 4 copies of a smaller one, whose bands it folds together."]}, "run_times": {"this_calculation": ["r²SCAN+D4 single point, 2 runs (20 atoms): 16 s (32 k-points, spin-polarised) and 16 s (6×6×6 k-mesh) on 4 vCPUs.", "r²SCAN+D4 relaxation (20 atoms, 32 k-points, 4 steps): 16 s on 4 vCPUs (AMD EPYC).", "r²SCAN+D4 single point with band energies, 2 runs (20 atoms, 32 k-points): 9 s (bands at 4 k-points) and 18 s (bands at 19 k-points) on 4 vCPUs (Intel Xeon).", "Together these used 5.0 vCPU-minutes."]}}